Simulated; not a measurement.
{"formula": "CuAmOSe", "space_group": "P4/nmm", "property": "orbital make-up of the electronic states", "method": {"name": "r²SCAN, with Löwdin's projections of the states", "program": "our DFT code", "known_error": "In our tests on 61 crystals, our DFT code and VASP agreed within 0.05 eV on a centre and 1 point on a share nine times in ten, but another choice of orbitals often changes a share by 10 to 60% of itself, and typically moves a centre by 0.1 eV, or by 0.3 for an early metal's d and 0.7 for a metal's p."}, "notes": ["Our DFT code projects the states on free atoms' orbitals, made orthogonal by Löwdin's method, and our own script averages over energy, so counts and shares are approximate.", "A shell's centre is the mean energy of the middle 80% of its filled states, over all its element's atoms, and its marks are the means around their 10% and 90% points. Its count includes its share of the bonds, so a formally empty shell has one too.", "What a shell has below the lowest energy that is counted, as in the 2s bands of N, O and F, is left out, so its count can be short.", "Energies are from the Fermi level, and states are counted down to −12 eV. A shell may have gaps between its marks, so its centre is a mean and needn't be a level. Weight in a distant band can pull a mark far out, and the centre too.", "In reality the 5f states of Am are much changed by spin–orbit coupling and by correlation, which are left out, so their figures are only a rough guide.", "Densities of states are of both spins, and are converged to about 5%, except beside narrow peaks and in dips. Those at the Fermi level are averaged over about 0.1 eV, so beside a steep edge they take in its tail.", "The rest of the states lies in shells that aren't named, such as most elements' outer s, or in no orbital, as between the atoms. Most metals' empty p shells aren't projected on, so their neighbours' counts and shares take in part of that weight.", "The d shell of Am is wide enough to take in part of the neighbours' states, so its weight in the filled states and at the Fermi level can be too high.", "These states are calculated without spin–orbit coupling, which would split Se 4p.", "The remaining notes are on the crystal's structure and ground state.", "Nearly all the compounds of Am from which the hull is built are copies of like elements' compounds, so a missing competing phase is likelier than usual.", "A partly filled 5f shell has several states in r²SCAN, and a calculation can end in one that is up to 0.1 eV per atom above the lowest, with another gap and another ranking of the magnetic orders. In our tests against measurement, r²SCAN bound trivalent americium too weakly, by about 0.8 eV for each Am atom, and tetravalent by 0.4. So it can make americium divalent where it really isn't.", "The ground state's moments on americium are the spins alone, without the orbital moments that spin–orbit coupling brings. In trivalent americium, the usual kind, the orbital moment cancels the spin, so americium may really have no moment.", "r²SCAN puts the filled 5f levels of americium too high and the empty ones too low, which can close a gap, and then makes its magnetic order unreliable.", "r²SCAN can give a metal moments that are too large, or that the real one lacks, and can choose the wrong order."], "caution": "The crystal's structure or ground state is in some doubt; see the notes after the results.", "values": {"filled_shells": {"Cu 3d": {"electrons_per_atom": 9.8, "centre_eV": -2.37, "lower_mark_eV": -4.0, "upper_mark_eV": -1.1}, "Am 6d": {"electrons_per_atom": 1.3, "centre_eV": -4.26, "lower_mark_eV": -5.8, "upper_mark_eV": -1.2}, "Am 5f": {"electrons_per_atom": 6.3, "centre_eV": -0.92, "lower_mark_eV": -2.4, "upper_mark_eV": -0.3}, "O 2p": {"electrons_per_atom": 4.7, "centre_eV": -4.14, "lower_mark_eV": -5.2, "upper_mark_eV": -2.7}, "Se 4p": {"electrons_per_atom": 4.7, "centre_eV": -3.81, "lower_mark_eV": -5.8, "upper_mark_eV": -0.8}}, "states_at_the_fermi_level_per_eV_per_atom": 0.45, "mean_states_per_eV_per_atom_in_ranges_from_the_fermi_level": {"−1.5 to 0 eV": 1.53, "−0.3 to 0 eV": 0.69, "0 to 0.3 eV": 0.5, "0 to 1.5 eV": 0.17}, "shares_at_the_fermi_level_percent": {"Am 5f": 53, "Se 4p": 21, "Cu 3d": 14, "O 2p": 7, "Am 6d": 3, "the rest": 2}, "states_at_the_fermi_level_per_eV_per_atom_of_its_element": {"Cu 3d": 0.25, "Am 6d": 0.053, "Am 5f": 0.97, "O 2p": 0.13, "Se 4p": 0.38}}, "structure": {"origin_choice": 2, "cell": {"a": 3.941, "c": 8.849}, "sites": [["Cu", "2a", 0.75, 0.25, 0], ["Am", "2c", 0.25, 0.25, 0.3616], ["O", "2b", 0.75, 0.25, 0.5], ["Se", "2c", 0.25, 0.25, 0.8279]], "relaxed_in": "r²SCAN", "starting_structure": "a guess, made by putting other elements into another crystal's structure, with its cell estimated from like compounds, by learned potentials and a fit to DFT's volumes"}, "ground_state": {"method": "r²SCAN", "program": "our DFT code", "energy_above_hull_meV_per_atom": 0, "magnetic_order": "ferromagnetic"}, "notes_on_the_results": {"notes": ["Within 1.5 eV of the Fermi level the density of states, per eV and atom and averaged over about 0.1 eV, is highest (2.19) at −1.00 eV. It stays above half of that from −1.48 to −0.28 eV. Unaveraged, it is under 0.002, as in a gap or a very light band, from about +0.62 to +1.67 eV.", "The remaining notes are on the crystal's structure and ground state.", "Spin–orbit coupling takes the ground state's density of states at the Fermi level from 0.45 to 0.64 per eV per atom. So large a change may come from a sharp peak, and is then unreliable."]}, "run_times": {"this_property": ["Our DFT code, r²SCAN single point with density of states (8 atoms, 324 k-points, 2,312-point k-mesh for the density of states, spin-polarised): 23 s on 16 vCPUs (AMD EPYC)."]}}